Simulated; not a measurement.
{"formula": "Sc6RuTe2", "space_group": "P-62m", "property": "phonon-limited electrical resistivity", "method": {"name": "An attempt at harmonic phonons and their coupling to the electrons by linear response in PBEsol, with spin–orbit coupling", "program": "dft", "known_error": "In our tests on 16 heavy metals it gave 0.6 to 1.3 times the measured resistivities, and typically 0.85 times."}, "notes": ["The second relaxation has no spin–orbit coupling.", "It's in PBEsol since the DFT code's linear response in r²SCAN doesn't take spin–orbit coupling."], "structure": {"cell": {"a": 7.733, "c": 3.838}, "sites": [["Sc", "3f", 0.387, 0, 0], ["Sc", "3g", 0.762, 0, 0.5], ["Ru", "1a", 0, 0, 0], ["Te", "2d", "1/3", "2/3", 0.5]], "relaxed_in": "r²SCAN", "starting_structure": "a calculated one from the Materials Cloud three-dimensional crystals database, as copied in the data set Massive Atomic Diversity"}, "values": {"resistivity_300K_microohm_cm": null}, "ground_state": {"method": "r²SCAN", "program": "dft", "energy_above_hull_meV_per_atom": 0, "magnetic_order": "none"}, "notes_on_the_results": {"notes": ["No value is given. In PBEsol it has an imaginary harmonic phonon, of 2.4i meV at q = (0.5, 0, 0) in the reciprocal axes of the cell that is given. The crystal may distort, or be held by its atoms' own motion, or the functional may be wrong. A mode this small can also come from too few k-points. In that phonon, Ru has 51% of the atoms' mean square displacement and Sc 42%. That displacement is 100% in the plane of a and b. Of the mean square motion between Ru and its nearest neighbours (Sc), 10% is along the bonds and the rest across them. For the linear response, the crystal was first relaxed again in PBEsol, where its volume is 3.6% smaller."]}, "run_times": {"this_property": ["PBEsol single point, 2 runs (9 atoms): 7 s (54 k-points) and 22 s (637 k-points) on 4 vCPUs (AMD EPYC).", "PBEsol relaxation (9 atoms, 250 k-points, 6 steps): 22 s on 4 vCPUs (AMD EPYC).", "PBEsol+SOC DFPT electron–phonon coupling with its ground state, Boltzmann resistivity and Eliashberg equations, stopped early after an imaginary phonon (9 atoms, 324 k-points, 12-point q-mesh): 1.9 h on 60 vCPUs (AMD EPYC).", "Together these used 113 vCPU-hours."]}}